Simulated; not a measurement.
{"formula": "Ba2CuAu3Sb4", "space_group": "P-4m2", "property": "Mössbauer parameters", "of": {"nucleus": "197Au"}, "method": {"name": "r²SCAN+rVV10", "program": "dft", "known_error": "Those of linear gold(I) were 11 to 38% too small, and those of square-planar gold(III) up to 1.9 mm/s off, most of all where the measured one is near zero."}, "notes": ["Spin–orbit coupling is left out, which can move the gradients at and beside Au and Sb. In our tests it moved some heavy elements' by next to nothing, and Bi's in Bi₂Se₃ by over half."], "values": {"sites": {"Au1": {"isomer_shift_mm_per_s": null, "quadrupole_splitting_mm_per_s": -0.45, "Vzz_1e21_V_per_m2": -4.28, "asymmetry": 0, "Vzz_axis": "along c"}, "Au2": {"isomer_shift_mm_per_s": null, "quadrupole_splitting_mm_per_s": -1.07, "Vzz_1e21_V_per_m2": -10.1, "asymmetry": 0.01, "Vzz_axis": "along c (towards a neighbouring Sb)"}}}, "structure": {"cell": {"a": 4.816, "c": 11.097}, "sites": [["Ba", "2g", 0, 0.5, 0.2391], ["Cu", "1a", 0, 0, 0], ["Au", "1b", 0.5, 0.5, 0], ["Au", "2g", 0, 0.5, 0.6341], ["Sb", "1c", 0.5, 0.5, 0.5], ["Sb", "1d", 0, 0, 0.5], ["Sb", "2g", 0, 0.5, 0.8779]], "relaxed_in": "r²SCAN+rVV10", "starting_structure": "a calculated one from the Alexandria database"}, "ground_state": {"method": "r²SCAN+rVV10", "program": "dft", "energy_above_hull_meV_per_atom": 28, "magnetic_order": "none"}, "notes_on_the_results": {"notes": ["The parameters are for atoms at rest. Velocities are for the γ ray of 77.3 keV. The splitting has the sign of eQVzz, for the ground level's tabulated quadrupole moment Q of +547 mb (Stone, IAEA, INDC(NDS)-0833, 2021). A site's number counts its element's sites in the structure's order.", "At Au1 the isomer shift comes out as +1.80 mm/s.", "At Au2 the isomer shift comes out as +2.25 mm/s.", "By Löwdin's projections in the DFT code, Au1's d orbitals hold 9.68 electrons, and dxy + dx²−y² − (dxz + dyz)/2 − dz² is +0.01, with z along the axis of Vzz; Au2's d orbitals hold 9.64 electrons, and dxy + dx²−y² − (dxz + dyz)/2 − dz² is 0.00, with z along the axis of Vzz. These counts move charge from anions to cations, so they compare only between sites with like neighbours, and to about 0.03 electron. A positive imbalance makes Vzz more positive, but uneven p orbitals, which aren't counted, often outweigh it.", "The isomer shift is against a source in Pt, from the density at the nucleus by a straight line that is fitted to the measured shifts of 12 sites. It misses those by nearly a fifth of their range, so the shift isn't given as a value."]}, "run_times": {"this_property": ["r²SCAN+rVV10 single point with electric field gradients (10 atoms, 1,440 k-points): 3.9 min on 4 vCPUs (Intel Xeon).", "r²SCAN+rVV10 single point with electric field gradients on a coarser k-mesh as a check (10 atoms, 726 k-points): 3.1 min on 4 vCPUs (Intel Xeon).", "r²SCAN+rVV10 single point (10 atoms, 384 k-points): 67 s on 4 vCPUs (AMD EPYC).", "Together these used 32 vCPU-minutes."]}}